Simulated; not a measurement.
{"formula": "BaGaUO5", "space_group": "C2/c", "property": "electric field gradients and quadrupole couplings", "method": {"name": "r²SCAN+U (U = 1 eV on uranium)", "program": "dft", "known_error": "In our tests on 74 crystals, none a known magnet or with a U, 83 quadrupole couplings lay typically 10% from the measured ones, but small ones can be far off, and in four salts with nearly degenerate d orbitals Fe's Mössbauer splittings were mostly 1.6 to 3 times too large."}, "notes": ["The gradients are for atoms at rest. Vzz is the tensor's principal value of largest size. A coupling is the size of eQVzz/h, for the isotope's tabulated quadrupole moment Q (Stone, IAEA, INDC(NDS)-0833, 2021). A site's number counts its element's sites in the structure's order.", "Spin–orbit coupling is left out, which can move the gradients at and beside U. In our tests it moved some heavy elements' by next to nothing, and Bi's in Bi₂Se₃ by over half.", "The gradients are those of the magnetic state, whose order, uneven filling of the orbitals or slight distortion can give a site a gradient or an asymmetry that the structure's symmetry forbids. Where it makes a site's atoms differ, the largest is given. An NQR line leaves out the hyperfine field of that order, which would split it.", "The remaining notes are on the crystal's structure and ground state.", "The ground state's moments on uranium are the spins alone, without the orbital moments that spin–orbit coupling brings. The real moments on uranium, and their order, may be quite different, or they may vanish.", "In our tests on UO₂, CeO₂ and CeF₃, the gap in r²SCAN+U was about 1 to 3 eV too narrow (against the measured gaps in Chen and Kaltsoyannis, J. Phys. Chem. C 126, 11426, 2022; Lukens et al., Chemical Science, 2023; and Itoh et al., Journal of Luminescence, 2009).", "With spin–orbit coupling a gap in r²SCAN+U is usually too narrow, so it needn't be nearer the real one than the gap without.", "r²SCAN+U can choose the wrong magnetic order, or give one to a crystal that really has none."], "caution": "The crystal's structure or ground state is in some doubt; see the notes after the results.", "values": {"sites": {"Ba": {"Vzz_1e21_V_per_m2": 19.6, "asymmetry": 0.4, "isotope": "137Ba", "quadrupole_coupling_size_MHz": 112, "highest_NQR_line_MHz": 57.5}, "Ga": {"Vzz_1e21_V_per_m2": 1.99, "asymmetry": 0.64, "Vzz_axis": "at 75° to its shortest bond (to O)", "isotope": "69Ga", "quadrupole_coupling_size_MHz": 8.21, "highest_NQR_line_MHz": 4.38}, "U": {"Vzz_1e21_V_per_m2": null}, "O1": {"Vzz_1e21_V_per_m2": 1.47, "asymmetry": 0.63, "isotope": "17O", "quadrupole_coupling_size_MHz": 0.908, "highest_NQR_line_MHz": 0.255}, "O2": {"Vzz_1e21_V_per_m2": 5.68, "asymmetry": 0.14, "isotope": "17O", "quadrupole_coupling_size_MHz": 3.52, "highest_NQR_line_MHz": 1.05}, "O3": {"Vzz_1e21_V_per_m2": 5.76, "asymmetry": 0.1, "isotope": "17O", "quadrupole_coupling_size_MHz": 3.57, "highest_NQR_line_MHz": 1.07}}}, "structure": {"cell": {"a": 7.282, "b": 9.84, "c": 7.938, "beta": 113.13}, "sites": [["Ba", "4e", 0, 0.3363, 0.25], ["Ga", "4e", 0, 0.6869, 0.25], ["U", "4a", 0, 0, 0], ["O", "4e", 0, 0.0719, 0.25], ["O", "8f", 0.0943, 0.204, 0.6098], ["O", "8f", 0.193, 0.4319, 0.9041]], "relaxed_in": "r²SCAN+U (U = 1 eV on uranium)", "starting_structure": "a calculated one from the Alexandria database"}, "ground_state": {"method": "r²SCAN+U", "program": "dft", "energy_above_hull_meV_per_atom": 24, "magnetic_order": "antiferromagnetic"}, "notes_on_the_results": {"notes": ["In 10²¹ V/m², Vzz comes out as −26.8 (asymmetry 0.51) at U. That isn't given as a value, since the f shell may be partly filled, and this calculation can't be relied on for which of its orbitals are filled.", "By Löwdin's projections, Ga's p orbital along the axis of Vzz holds 0.41 electrons, and the two across it 0.44 each on average. These counts move charge from anions to cations, so they compare only between sites with like neighbours, and to about 0.03 electron. In our tests an imbalance of under 0.2 electron followed the gradient poorly.", "The remaining notes are on the crystal's structure and ground state.", "The electrons with a U may settle in several states, and this is the lowest that a search found in this cell."]}, "run_times": {"this_property": ["r²SCAN+U single point with electric field gradients (16 atoms, 180 k-points, spin-polarised): 63 s on 16 vCPUs (Intel Xeon).", "r²SCAN+U single point (16 atoms, 180 k-points, spin-polarised): 56 s on 16 vCPUs (Intel Xeon).", "Together these used 32 vCPU-minutes."]}}